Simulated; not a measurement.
{"subject": "AlN with Ga on 2.78% of the Al sites (1.3×10²¹ cm⁻³)", "series": ["Dopants on 2.78% of the Al sites of AlN (1.3×10²¹ cm⁻³)", "Ga on Al in AlN"], "host": {"name": "AlN", "space_group": "P6_3mc", "conventional_vectors_ang": {"a": [3.107, 0.0, 0.0], "b": [-1.554, 2.691, 0.0], "c": [0.0, 0.0, 4.979]}, "about": "Its lattice was relaxed beforehand in our DFT code, with r²SCAN.", "conduction_edge_at": "Γ", "valence_edge_at": "Γ"}, "cell": {"about": "One neutral dopant in a periodic cell with the undoped lattice, so the dopants form an ordered array, all of them substitutional, with no pairs, clusters or compensating defects. It doesn't show whether so much can be dissolved, or how much of it would be active in a real sample. In particular, one neutral dopant can't form a negative DX centre by taking another's electron.", "formula": "Al35N36Ga", "nearest_dopants_apart_ang": 9.3, "vectors_ang": [[4.661, -8.072, 0.0], [-9.321, 0.0, 0.0], [0.0, 0.0, -9.958]]}, "structure": {"method": "r²SCAN in VASP 6.6.1 (our patched build), on a k-mesh of 3×3×3, through Γ, with our own optimiser. PBEsol first relaxed 6 starts with no symmetry in a cell of 72 atoms: the dopant on its site, with its neighbours moved out or in, with a bond broken in either of two ways, and shaken. r²SCAN then relaxed the lowest few there, each with the symmetry that it nearly had, and the best once more with no symmetry and a bond stretched. A form with less symmetry is taken only if it's lower by about 0.03 eV. In r²SCAN, a dopant whose valence differs from the replaced atom's began with a moment, and unless one is given lost it, or was lower without it. A hybrid's own relaxation, which wasn't run, might trap a carrier that this leaves free.", "site": "Al site, beside 4 N", "point_group": "3m", "keeps_the_site's_symmetry": true, "dopant's_move_ang": 0.01, "bonds_ang": ["N 1.941", "N 1.941", "N 1.941", "N 1.956"], "the_replaced_atom's_bonds_ang": ["N 1.888", "N 1.888", "N 1.888", "N 1.900"], "atoms_near_the_dopant_ang": ["Ga 0.000 0.000 0.000", "N 1.594 -0.920 -0.615", "N -1.594 -0.920 -0.615", "N 0.000 1.841 -0.615", "N 0.000 0.000 1.956", "Al 1.560 -0.901 2.497", "Al -1.561 -0.901 2.497", "Al 0.000 1.802 2.497", "N 0.000 0.000 -3.084", "Al 1.558 -0.899 -2.508", "Al -1.558 -0.899 -2.508", "Al 0.000 1.799 -2.508", "Al -3.114 0.000 -0.006", "Al 3.114 0.000 -0.006", "Al 1.557 -2.697 -0.006", "Al -1.557 -2.697 -0.006", "Al -1.557 2.697 -0.006", "Al 1.557 2.697 -0.006", "N 0.000 -3.587 -0.596", "N -3.107 1.794 -0.596", "N 3.107 1.794 -0.596", "N -3.106 0.000 1.894", "N 3.106 0.000 1.894", "N 1.553 -2.690 1.894", "N -1.554 -2.690 1.894", "N -1.553 2.690 1.894", "N 1.553 2.690 1.894"]}, "lattice_strain": {"method": "r²SCAN in VASP 6.6.1 (our patched build): the doped cell's stress, less the undoped cell's and corrected for the plane waves' cutoff and the forces left on its atoms, over the host's stiffness. This is the strain that would free the cell, to first order, averaged over the dopant's orientations. It includes the free carriers' own effect. The bands below are at the undoped lattice, and the gap's further change is the undoped host's under this strain, in r²SCAN.", "known_error": "Against measured lattices, for 17 dopants in Si, Ge, diamond, GaAs, GaSb and two oxides, the median error in the strain over the dopants' density was 0.25 Å³, or 9%, with every sign right, which passed our check. In those oxides, Nb's in SrTiO₃ was 1% too large, and Sn's in In₂O₃ 37% too small. It has no layered host.", "mean_linear_strain_percent": 0.094, "by_axis_percent": {"across c": 0.068, "along c": 0.147}, "linear_strain_over_the_dopants'_density_ang3": 0.71, "gap's_further_change_eV": -0.022}, "bands": {"method": "Each method is a self-consistent run in VASP 6.6.1 (our patched build) on the structure above, with a Gaussian smearing of 0.08 eV and no spin–orbit coupling. Our own script unfolds its orbitals by projecting them on the host's Bloch states. A doped cell's band edge is where most of the weight of the host's edge state has gone, so the dopant's own states may lie in the gap beyond it. Where the dopant splits degenerate states, an edge or valley is the mean of those that fold onto one k-point of the cell. Changes are from the same cell with no dopant, and an edge's own shift is against the mean potential at the cores of the host's atoms beyond the dopant's neighbours. A share on an atom is that of the weight within all the atoms' spheres. Carriers count as free where over half of their orbital (or 35%, if that gives a whole number of them) lies on the host's few states nearest the edge, or nearly all on its nearest dozen, and the edge itself holds some. Two filled orbitals that share one such state evenly count as one. The plane waves reach 430 eV, with the PAW files Al_GW, Ga_d_GW and N_GW. The array folds host states near the conduction edge onto each other, and the dopant's self-consistent potential mixes them. The scattering potential is the root-mean-square matrix element between those that first become nearly level, about 0.80 eV from the edge and 0.63 Å⁻¹ apart, times the cell's volume. Where a second band is nearly level at the same wavevector, the mean includes the element with it too, which may be zero by symmetry. In the Born approximation the rate of scattering between them goes as its square. It isn't a mobility, and says nothing of scattering between other states. It's left out where the dopant mixes them strongly with further levels.", "known_error": "For 11 isovalent dopants in tetrahedral hosts and In₂O₃, HSE06's change of gap, with the lattice free, always had the measured sign, and a median error of 0.02 eV, or 18% (15 to 34% in the meta-GGAs). It missed our check on the differences between one host's dopants. In our tests on F in ZnO and Al in Si, a cutoff of 620 eV with finer grids moved the meta-GGAs' change of gap, Fermi level and mass by at most 1%. For Al in 54 atoms of Si, a finer k-mesh moved HSE06's by 3%, 1% and under 1%. The array's shape matters. For 147 dopants in two shapes of cell, scaled to one concentration, r²SCAN's change of gap differed by a median of 0.012 eV (28% of it), and for one in ten by over 0.04 eV, or more than its own size.", "HSE06, a screened hybrid": {"k_mesh": "2×2×2, shifted off Γ", "spin": "It was run without spin.", "outcome": "It gives no free carriers.", "undoped_gap_eV": 5.582, "gap_change_eV": -0.064, "conduction_edge": {"shift_eV": -0.05, "weight_kept_percent": 99, "on_the_dopant_percent": 2.8}, "valence_edge": {"shift_eV": 0.013, "weight_kept_percent": 99, "on_the_dopant_percent": 1.0}, "gap_between_the_cell's_filled_and_empty_bands_at_the_k_points_run_eV": 5.518, "conduction_band_at_the_level_that_one_electron_for_each_dopant_would_reach": {"slope_over_the_undoped_band's": 1.0, "at_each_pair_of_k_points": [1.01, 1.0, 1.0, 1.0], "with_only_the_seven_nearest_put_down_to_the_array": 0.99, "with_the_array's_own_slowing": 0.96, "weight_kept_percent": 98, "on_the_dopant_percent": 4.6, "mostly_in_its_shell": "s", "on_the_replaced_atom_when_undoped_percent": 1.8}, "scattering_potential_for_electrons_eV_ang3": 22.0}, "r²SCAN, a meta-GGA": {"k_mesh": "6×6×6, shifted off Γ", "spin": "It was run without spin.", "outcome": "It gives no free carriers.", "undoped_gap_eV": 4.882, "gap_change_eV": -0.079, "conduction_edge": {"shift_eV": -0.064, "weight_kept_percent": 99, "on_the_dopant_percent": 3.5}, "valence_edge": {"shift_eV": 0.014, "weight_kept_percent": 99, "on_the_dopant_percent": 1.1}, "gap_between_the_cell's_filled_and_empty_bands_at_the_k_points_run_eV": 4.804, "conduction_band_at_the_level_that_one_electron_for_each_dopant_would_reach": {"slope_over_the_undoped_band's": 1.0, "at_each_pair_of_k_points": [1.01, 1.0, 1.0, 0.99], "with_only_the_seven_nearest_put_down_to_the_array": 0.98, "with_the_array's_own_slowing": 0.94, "weight_kept_percent": 96, "on_the_dopant_percent": 5.9, "mostly_in_its_shell": "s", "on_the_replaced_atom_when_undoped_percent": 1.8}, "scattering_potential_for_electrons_eV_ang3": 25.0}, "TASK, a meta-GGA made for band gaps": {"k_mesh": "6×6×6, shifted off Γ", "spin": "It was run without spin.", "outcome": "It gives no free carriers.", "undoped_gap_eV": 5.876, "gap_change_eV": -0.106, "conduction_edge": {"shift_eV": -0.09, "weight_kept_percent": 98, "on_the_dopant_percent": 4.9}, "valence_edge": {"shift_eV": 0.016, "weight_kept_percent": 99, "on_the_dopant_percent": 1.1}, "gap_between_the_cell's_filled_and_empty_bands_at_the_k_points_run_eV": 5.769, "conduction_band_at_the_level_that_one_electron_for_each_dopant_would_reach": {"slope_over_the_undoped_band's": 0.98, "at_each_pair_of_k_points": [1.0, 1.0, 1.0, 0.96], "with_only_the_seven_nearest_put_down_to_the_array": 0.96, "with_the_array's_own_slowing": 0.88, "weight_kept_percent": 91, "on_the_dopant_percent": 8.8, "mostly_in_its_shell": "s", "on_the_replaced_atom_when_undoped_percent": 1.8}, "scattering_potential_for_electrons_eV_ang3": 31.0}, "LAK, a meta-GGA made for gaps and bonding": {"k_mesh": "6×6×6, shifted off Γ", "spin": "It was run without spin.", "outcome": "It gives no free carriers.", "undoped_gap_eV": 5.365, "gap_change_eV": -0.084, "conduction_edge": {"shift_eV": -0.068, "weight_kept_percent": 99, "on_the_dopant_percent": 3.8}, "valence_edge": {"shift_eV": 0.016, "weight_kept_percent": 99, "on_the_dopant_percent": 1.1}, "gap_between_the_cell's_filled_and_empty_bands_at_the_k_points_run_eV": 5.281, "conduction_band_at_the_level_that_one_electron_for_each_dopant_would_reach": {"slope_over_the_undoped_band's": 0.99, "at_each_pair_of_k_points": [1.0, 1.0, 1.0, 0.99], "with_only_the_seven_nearest_put_down_to_the_array": 0.98, "with_the_array's_own_slowing": 0.93, "weight_kept_percent": 96, "on_the_dopant_percent": 6.1, "mostly_in_its_shell": "s", "on_the_replaced_atom_when_undoped_percent": 1.9}, "scattering_potential_for_electrons_eV_ang3": 25.0}, "agreement": "The methods agree on the number of free carriers. At the undoped lattice the gap narrows in HSE06, r²SCAN, TASK and LAK."}, "run_times": ["PBEsol relaxation of a doped cell in VASP, 6 runs (72 atoms): 139 to 218 s each on 8 vCPUs (AMD EPYC).", "r²SCAN relaxation of a doped cell in VASP (72 atoms): 768 s on 16 vCPUs (AMD EPYC).", "r²SCAN relaxation of a doped cell in VASP (72 atoms): 518 s on 32 vCPUs (Intel Xeon).", "r²SCAN stress of the doped cell in VASP (72 atoms): 501 s on 32 vCPUs (AMD EPYC).", "r²SCAN stress of the undoped cell in VASP (72 atoms): 501 s on 32 vCPUs (AMD EPYC).", "r²SCAN bands of the doped cell in VASP (72 atoms): 786 s on 32 vCPUs (AMD EPYC).", "r²SCAN bands of the undoped cell in VASP (72 atoms): 429 s on 32 vCPUs (AMD EPYC).", "TASK bands of the doped cell in VASP (72 atoms): 758 s on 32 vCPUs (Intel Xeon).", "TASK bands of the undoped cell in VASP (72 atoms): 455 s on 32 vCPUs (Intel Xeon).", "LAK bands of the doped cell in VASP (72 atoms): 776 s on 32 vCPUs (Intel Xeon).", "LAK bands of the undoped cell in VASP (72 atoms): 453 s on 32 vCPUs (Intel Xeon).", "HSE06 bands of the doped cell in VASP (72 atoms): 1,584 s on 32 vCPUs (AMD EPYC).", "HSE06 bands of the undoped cell in VASP (72 atoms): 1,860 s on 32 vCPUs (AMD EPYC)."]}